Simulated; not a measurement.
{"formula": "CaLaPdSn2", "space_group": "C2/m", "property": "plasma frequency and Fermi velocity", "method": {"name": "r²SCAN", "program": "The DFT code and BoltzTraP2 26.3.1", "known_error": "In our tests on 28 metals, its plasma frequencies missed the measured ones by 13% in the median and were mostly too high, most of all in the magnets Fe and FeSn, at 1.7 and 2.6 times the measured."}, "notes": ["BoltzTraP2 interpolated the bands from 614 irreducible k-points. The sums over the Fermi surface are at 300 K, without spin–orbit coupling. The plasma frequency is Drude's, unscreened. All electrons are taken to have one mean free path λ, which isn't calculated. Correlations that make electrons heavier are left out."], "structure": {"cell": {"a": 11.242, "b": 4.754, "c": 11.4, "beta": 118.1}, "sites": [["Ca", "4i", 0.1829, 0, 0.1103], ["La", "4i", 0.0085, 0, 0.3286], ["Pd", "4i", 0.2723, 0, 0.6528], ["Sn", "4i", 0.3506, 0, 0.4411], ["Sn", "4i", 0.4813, 0, 0.1188]], "relaxed_in": "r²SCAN", "starting_structure": "a calculated one from the Open Quantum Materials Database"}, "values": {"plasma_frequency_eV": 2.66, "rms_fermi_velocity_1e5_m_per_s": 4.08, "resistivity_times_mean_free_path_1e-16_ohm_m2": 30.3, "lowest_plasma_frequency_eV": 2.26, "highest_plasma_frequency_eV": 3.18, "resistivity_times_mean_free_path_along_best_axis_1e-16_ohm_m2": 22.9, "resistivity_times_mean_free_path_along_worst_axis_1e-16_ohm_m2": 39.6}, "ground_state": {"method": "r²SCAN", "program": "dft", "energy_above_hull_meV_per_atom": 0, "magnetic_order": "none"}, "notes_on_the_results": {"notes": ["The plasma frequency is 3.18 eV along b, 2.44 at 3° from a and 2.26 at 3° from the normal to the ab plane, with a root mean square of 2.66. On their own k-mesh, these sums have 0.44 states per eV and atom at the Fermi level.", "The resistivity times λ is 22.9 × 10⁻¹⁶ Ω m² along b, 33.4 at 17° from a and 39.6 at 17° from the normal to the ab plane, with a harmonic mean of 30.3."]}, "run_times": {"this_property": ["r²SCAN single point with band energies, 5 runs (10 atoms, 192 k-points): from 18 s (bands at 82 k-points) to 35 s (bands at 257 k-points) on 16 vCPUs (AMD EPYC), summing to 2.5 min.", "BoltzTraP2, band interpolation and Boltzmann transport, 3 runs (10 atoms, 4 bands): from 2 s (82 irreducible k-points) to 4 s (614 irreducible k-points) on 4 vCPUs (AMD EPYC), summing to 9 s.", "Together these used 40 vCPU-minutes."]}}